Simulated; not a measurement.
{"formula": "Zn(BF4)F", "space_group": "C2/c", "property": "relaxed structure and formation energy", "method": {"name": "r²SCAN", "program": "dft", "known_error": "On oxides and halides in our tests, it missed measured formation enthalpies by 0.07 eV per atom and volumes by 1% on average. Its competing phases and elements may have used any of our builds. Put on one zero, their energies agreed within 0.13 meV per atom in nine of ten, but about one magnetic run in fifty ended in another state."}, "notes": ["A learned potential took the relaxation's first steps, and DFT finished it. No distortion of lower symmetry was looked for, except any that an order of spins or orbitals brings, so the crystal may be unstable against one.", "The hull is built from a list of measured and predicted phases of these elements, in the same method. Most of those were relaxed by a learned potential and then loosely by DFT, which in a few left the potential's cell as it was.", "A label such as F1 counts that element's sites, in the structure's order.", "The formation energy is relative to hcp Zn, α-rhombohedral B and F₂ molecules.", "Our list of phases has no other structure of this formula, so none was compared.", "The gap of a halide in r²SCAN is typically 25 to 35% too narrow, by our tests."], "structure": {"cell": {"a": 7.45, "b": 7.158, "c": 7.177, "beta": 119.13}, "sites": [["Zn", "4a", 0, 0, 0], ["B", "4e", 0, 0.3965, 0.25], ["F", "4e", 0, 0.9195, 0.25], ["F", "8f", 0.0093, 0.2838, 0.4149], ["F", "8f", 0.1745, 0.5099, 0.3308]], "relaxed_in": "r²SCAN", "before_relaxation": {"source": "a calculated one from the Alexandria database", "space_group": "C2/c", "cell": {"a": 7.574, "b": 7.453, "c": 7.279, "beta": 118.89}, "sites": [["Zn", "4a", 0, 0, 0], ["B", "4e", 0, 0.3882, 0.25], ["F", "4e", 0, 0.9207, 0.25], ["F", "8f", 0.0033, 0.2789, 0.4116], ["F", "8f", 0.1729, 0.4991, 0.3346]]}}, "values": {"formation_energy_eV_per_atom": -2.852, "energy_above_hull_meV_per_atom": 0, "cohesive_energy_eV_per_atom": 4.57, "band_gap_eV": 5.99, "gap_is_direct": true, "least_direct_gap_eV": 5.99, "density_g_per_cm3": 3.4, "volume_Å3_per_atom": 11.94, "magnetic_order": "none", "dimensions_of_bonding": 3, "is_polar": false, "nearest_neighbours_Å": {"B–F": 1.4, "Zn–F": 1.88}, "neighbours": {"Zn": "6 F (2 at 1.88, 2 at 2.12 and 2 at 2.13 Å, the nearest two 180° apart) [ZnF₆ octahedron, uneven bonds]", "B": "4 F (2 at 1.40 and 2 at 1.41 Å)", "F1": "2 Zn at 1.88 Å (144° apart)", "F2": "1 B at 1.41 Å and 1 Zn at 2.13 Å (B–F–Zn 142°)", "F3": "1 B at 1.40 Å and 1 Zn at 2.12 Å (B–F–Zn 142°)"}, "shortest_distances_of_other_pairs_Å": {"Zn–Zn": 3.59}, "lowest_mixture_of_other_formulas": [{"formula": "Zn(BF4)2", "space_group": "P-3", "share_of_atoms": 0.786, "formation_energy_eV_per_atom": -2.923, "structure_is_from": "our own calculations"}, {"formula": "ZnF2", "space_group": "P4_2/mnm", "share_of_atoms": 0.214, "formation_energy_eV_per_atom": -2.591, "structure_is_from": "the Materials Project"}], "energy_above_that_mixture_meV_per_atom": 0}, "notes_on_the_results": {"notes": ["Through its 6 F, Zn shares corners with 2 Zn (Zn–F–Zn 144°) and 4 B. Through its 4 F, B shares corners with 4 Zn.", "The relaxed crystal is itself among the listed phases, one from Alexandria.", "No moments survive from a start with parallel spins.", "The band gap is direct, at Γ."]}, "run_times": {"relaxation_and_ground_state": ["The learned potential PET-MAD, first guess at the structure, which DFT may not use (14 atoms): 11 s on 4 vCPUs (Intel Xeon).", "r²SCAN single point, 2 runs (14 atoms): 8 s (60 k-points, spin-polarised) and 12 s (243 k-points) on 4 vCPUs (AMD EPYC).", "r²SCAN relaxation (14 atoms, 60 k-points, 6 steps): 7 s on 16 vCPUs (AMD EPYC).", "r²SCAN single point with band energies (14 atoms, 60 k-points, bands at 106 k-points): 7 s on 16 vCPUs (AMD EPYC).", "r²SCAN single point with band energies (14 atoms, 60 k-points, bands at 5 k-points): 8 s on 4 vCPUs (AMD EPYC).", "Together these used 6.3 vCPU-minutes."]}}